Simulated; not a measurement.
{"material": "Sb on 4H-SiC(000-1)", "family": "contacts to silicon carbide", "design": {"semiconductor": "4H-SiC", "face": "(000-1)", "contact": "Sb"}, "name": "Sb on 4H-SiC(000-1)", "semiconductor": "4H-SiC", "semiconductor_face": "(000-1)", "contact": "Sb", "contact_structure": "arsenic type", "contact_space_group": "R-3m", "spin": "none, so any magnetic order is left out", "terminating_element": null, "segregated_element": null, "method": "Periodic cells of alternating semiconductor and contact, each with two interfaces and its own orientation of the contact, which takes the strain. The learned potential PET-MAD chose each cell's endings and arrangement. Our DFT code then relaxed all but the semiconductor's middle in r²SCAN (PAW, 480 eV). A barrier joins r²SCAN's Fermi level to the bulk's HSE06 band edges through the electrostatic potential in that middle, with spin–orbit coupling in the valence edge. It is the named face's, and the interface energy is the mean of that face's and the opposite one's. The interface energy is against the bulk semiconductor and the strained contact, whose strain energy is the learned potential's, at the chemical potentials given, which are in the middle of any range that is left free, and against the pure element for any added atoms. That with no reservoir has each cell at the potentials that favour it least, of those that the two crystals allow. A relaxation has settled once its forces are under 0.12 eV/Å and the next step promises under 0.03 eV, or once they are under 0.35 eV/Å and two steps have gained under 0.03 eV.", "check_against_measurements": {"summary": "This method failed its comparison with measurements on such contacts. Against 8 published barriers of cleanly laid or reacted contacts on bare 6H-SiC, it was 0.39 eV off (root mean square), and 0.18 eV too high on average. Seven more, on oxygen-covered 3C-SiC, were 0.71 eV too low. Over all 15, the difference between two contacts was 0.51 eV off, which is worse than the 0.41 eV of predicting none, and had the right sign in only 12 of 23 pairs that differ by 0.2 eV or more. Most compounds, and interface energies, are unchecked. The calculated gaps are 0.11 to 0.14 eV under the measured ones in Hara's thesis (Kyoto University). So these values are this method's, and aren't known to be a real contact's.", "properties": {}}, "notes": ["on this polar face the barrier is rough, as the potential's slope in the semiconductor's middle is followed in a straight line to the face", "every interface is clean and at 0 K; the search lets the outer 3 to 4 Å of each crystal mix, which for a reactive metal can take up most or all of the contact, as that may be only 11 Å thick", "the search is short and can miss the lowest arrangement, and the barriers have no image lowering or band bending", "the k-mesh is shifted to leave out the zone's centre, so states at a band's very edge aren't sampled; a negative barrier means that the Fermi level lies in the band, and its size is rough", "VASP supplied the band edges' small steps from the k-mesh to the true extrema, and the spin–orbit shift", "the search could add or remove outer atoms, so the element that meets the contact needn't be the one that usually ends this face"], "electron_barrier_eV": 1.97, "hole_barrier_eV": 1.17, "hse06_band_gap_eV": 3.14, "interface_energy_J_per_m2": 1.5, "interface_energy_with_no_reservoir_J_per_m2": 1.5, "values_are": "means over the cells", "cells_without_a_result": 0, "barrier_standard_error_eV": 0.16, "barrier_standard_error_is": "from the 0.27 eV by which such a contact's cells usually scatter", "chemical_potentials_against_the_elements_eV": {"Si": -0.36, "C": -0.36, "Sb": 0.0}, "cells": [{"contact_face": "(0001)", "contact_strains_percent": [-6.3, -6.3], "area_angstrom2": 57.4, "formula": "C63Sb29Si63", "electron_barrier_eV": 1.98, "hole_barrier_eV": 1.16, "interface_energy_J_per_m2": 1.36, "rough_electron_barrier_at_the_opposite_face_eV": 0.79, "k_mesh": [4, 4, 1], "largest_force_eV_per_angstrom": 0.043, "relaxation_settled": true, "thickest_mixed_layer_angstrom": 0.0, "contact_atoms": 29, "contact_atoms_over_3.6_angstrom_from_the_semiconductors": 16, "structure_from_the_learned_potential": {"lattice_angstrom": [[6.152, 5.327, 0.0], [-7.689, 2.664, 0.0], [5.379, 1.323, 38.709]], "species": ["Sb", "Sb", "Sb", "Sb", "Sb", "Sb", "Sb", "Si", "Si", "Si", "Si", "Si", "Si", "Si", "C", "C", "C", "C", "C", "C", "C", "Si", "Si", "Si", "Si", "Si", "Si", "Si", "C", "C", "C", "C", "C", "C", "C", "Si", "Si", "Si", "Si", "Si", "Si", "Si", "C", "C", "C", "C", "C", "C", "C", "Si", "Si", "Si", "Si", "Si", "Si", "Si", "C", "C", "C", "C", "C", "C", "C", "Si", "Si", "Si", "Si", "Si", "Si", "Si", "C", "C", "C", "C", "C", "C", "C", "Si", "Si", "Si", "Si", "Si", "Si", "Si", "C", "C", "C", "C", "C", "C", "C", "Si", "Si", "Si", "Si", "Si", "Si", "Si", "C", "C", "C", "C", "C", "C", "C", "Si", "Si", "Si", "Si", "Si", "Si", "Si", "C", "C", "C", "C", "C", "C", "C", "Si", "Si", "Si", "Si", "Si", "Si", "Si", "C", "C", "C", "C", "C", "C", "C", "Sb", "Sb", "Sb", "Sb", "Sb", "Sb", "Sb", "Sb", "Sb", "Sb", "Sb", "Sb", "Sb", "Sb", "Sb", "Sb", "Sb", "Sb", "Sb", "Sb", "Sb", "Sb"], "cartesian_positions_angstrom": [[-1.532, 2.666, -13.022], [3.083, 5.33, -13.018], [1.543, 2.666, -13.019], [-3.069, 5.329, -13.018], [-4.609, 2.666, -12.994], [0.008, 5.33, -12.994], [-7.683, 2.664, -12.994], [-1.536, 2.667, -10.391], [-3.073, 5.33, -10.39], [3.078, 5.332, -10.39], [1.538, 2.666, -10.39], [-1.536, 7.992, -10.379], [-4.614, 2.668, -10.379], [0.004, 5.332, -10.379], [3.077, 3.555, -9.777], [-1.537, 0.892, -9.772], [0.001, 3.553, -9.772], [-3.073, 3.555, -9.772], [1.541, 6.218, -9.767], [-6.152, 3.556, -9.767], [-1.537, 6.216, -9.767], [3.077, 3.554, -7.87], [-1.538, 0.891, -7.867], [0.001, 3.553, -7.867], [-3.074, 3.554, -7.867], [-6.151, 3.555, -7.865], [1.54, 6.218, -7.865], [-1.537, 6.217, -7.864], [1.539, 4.441, -7.257], [4.613, 4.442, -7.257], [-3.075, 1.778, -7.255], [-4.612, 4.442, -7.257], [-0.0, 1.778, -7.255], [0.001, 7.106, -7.256], [-1.537, 4.441, -7.255], [-0.0, 1.778, -5.35], [1.538, 4.441, -5.351], [-4.613, 4.442, -5.351], [4.613, 4.442, -5.351], [-3.076, 1.778, -5.35], [-1.538, 4.441, -5.35], [0.0, 7.105, -5.35], [-6.152, 3.554, -4.726], [3.076, 3.553, -4.726], [-3.076, 3.553, -4.726], [-1.538, 6.217, -4.726], [-1.538, 0.89, -4.726], [0.0, 3.553, -4.726], [1.538, 6.217, -4.726], [-6.152, 3.552, -2.832], [3.076, 3.552, -2.832], [-3.076, 3.552, -2.832], [-1.538, 6.215, -2.832], [-1.538, 0.888, -2.832], [0.0, 3.552, -2.832], [1.538, 6.215, -2.832], [-4.614, 2.664, -2.209], [-3.076, 5.327, -2.209], [-1.538, 2.664, -2.209], [0.0, 5.327, -2.209], [0.0, 0.0, -2.209], [1.538, 2.664, -2.209], [3.076, 5.327, -2.209], [-4.614, 2.664, -0.315], [-3.076, 5.327, -0.315], [-1.538, 2.664, -0.315], [0.0, 5.327, -0.315], [0.0, 0.0, -0.315], [1.538, 2.664, -0.315], [3.076, 5.327, -0.315], [-6.152, 3.552, 0.315], [3.076, 3.552, 0.315], [-3.076, 3.552, 0.315], [-1.538, 6.215, 0.315], [-1.538, 0.888, 0.315], [0.0, 3.552, 0.315], [1.538, 6.215, 0.315], [-6.152, 3.552, 2.203], [3.076, 3.552, 2.203], [-3.076, 3.552, 2.203], [-1.538, 6.215, 2.203], [-1.538, 0.888, 2.203], [0.0, 3.552, 2.203], [1.538, 6.215, 2.203], [0.0, 1.776, 2.826], [1.538, 4.44, 2.826], [-4.614, 4.44, 2.826], [4.614, 4.44, 2.826], [-3.076, 1.776, 2.826], [-1.538, 4.44, 2.826], [0.0, 7.103, 2.826], [-0.002, 1.775, 4.727], [1.538, 4.44, 4.725], [-4.614, 4.439, 4.724], [4.614, 4.44, 4.727], [-3.075, 1.775, 4.727], [-1.538, 4.438, 4.725], [-0.0, 7.103, 4.725], [-6.151, 3.552, 5.354], [3.075, 3.549, 5.354], [-3.078, 3.552, 5.354], [-1.538, 6.212, 5.354], [-1.539, 0.887, 5.356], [0.002, 3.552, 5.355], [1.536, 6.215, 5.355], [-3.072, 3.549, 7.248], [3.073, 3.552, 7.248], [-6.154, 3.545, 7.248], [-0.006, 3.549, 7.249], [1.54, 6.208, 7.249], [-1.536, 6.217, 7.249], [-1.538, 0.885, 7.261], [-1.54, 2.67, 7.86], [-1.53, 7.984, 7.859], [3.068, 5.319, 7.859], [-3.076, 5.325, 7.873], [1.537, 2.66, 7.872], [-4.614, 2.66, 7.873], [-0.0, 5.325, 7.876], [-3.07, 5.32, 9.772], [1.538, 2.667, 9.772], [-4.621, 2.657, 9.773], [-1.542, 2.604, 9.782], [3.126, 5.349, 9.782], [-0.048, 0.028, 9.782], [-0.0, 5.324, 9.777], [-1.539, 0.884, 10.333], [-6.16, 3.554, 10.366], [3.083, 3.551, 10.365], [-3.078, 3.539, 10.367], [-1.535, 6.222, 10.366], [-0.012, 3.545, 10.367], [1.544, 6.204, 10.368], [3.174, 3.645, 12.571], [-6.28, 3.579, 12.573], [-3.038, 3.417, 12.573], [-1.573, 6.342, 12.572], [-0.092, 3.45, 12.573], [1.672, 6.175, 12.574], [-1.541, 0.891, 15.884], [-5.398, 2.21, 16.012], [1.524, 3.572, 16.009], [-2.303, 4.886, 16.009], [-0.011, 5.33, 17.674], [3.855, 4.035, 17.601], [-3.061, 2.634, 17.6], [0.727, 1.337, 17.602], [2.291, 5.761, 20.342], [-1.539, 7.118, 20.34], [-0.774, 3.11, 20.37], [-4.604, 4.434, 20.315], [-2.318, 4.906, 21.986], [1.556, 3.527, 21.987], [-5.381, 2.23, 21.985], [-1.563, 0.881, 21.992]]}, "structure_relaxed_in_r2scan": {"lattice_angstrom": [[6.152, 5.327, 0.0], [-7.689, 2.664, 0.0], [5.424, 1.327, 39.2]], "species": ["Sb", "Sb", "Sb", "Sb", "Sb", "Sb", "Sb", "Si", "Si", "Si", "Si", "Si", "Si", "Si", "C", "C", "C", "C", "C", "C", "C", "Si", "Si", "Si", "Si", "Si", "Si", "Si", "C", "C", "C", "C", "C", "C", "C", "Si", "Si", "Si", "Si", "Si", "Si", "Si", "C", "C", "C", "C", "C", "C", "C", "Si", "Si", "Si", "Si", "Si", "Si", "Si", "C", "C", "C", "C", "C", "C", "C", "Si", "Si", "Si", "Si", "Si", "Si", "Si", "C", "C", "C", "C", "C", "C", "C", "Si", "Si", "Si", "Si", "Si", "Si", "Si", "C", "C", "C", "C", "C", "C", "C", "Si", "Si", "Si", "Si", "Si", "Si", "Si", "C", "C", "C", "C", "C", "C", "C", "Si", "Si", "Si", "Si", "Si", "Si", "Si", "C", "C", "C", "C", "C", "C", "C", "Si", "Si", "Si", "Si", "Si", "Si", "Si", "C", "C", "C", "C", "C", "C", "C", "Sb", "Sb", "Sb", "Sb", "Sb", "Sb", "Sb", "Sb", "Sb", "Sb", "Sb", "Sb", "Sb", "Sb", "Sb", "Sb", "Sb", "Sb", "Sb", "Sb", "Sb", "Sb"], "cartesian_positions_angstrom": [[-1.523, 2.667, -13.02], [3.099, 5.33, -13.018], [1.555, 2.667, -13.017], [-3.05, 5.329, -13.021], [-4.599, 2.669, -13.004], [0.025, 5.331, -13.001], [-7.673, 2.666, -13.0], [-1.536, 2.665, -10.39], [-3.072, 5.328, -10.39], [3.078, 5.33, -10.39], [1.54, 2.664, -10.389], [-1.536, 7.992, -10.382], [-4.612, 2.666, -10.384], [0.003, 5.329, -10.383], [3.078, 3.554, -9.771], [-1.537, 0.89, -9.767], [0.002, 3.552, -9.768], [-3.073, 3.554, -9.768], [1.541, 6.217, -9.765], [-6.15, 3.554, -9.764], [-1.536, 6.217, -9.764], [3.076, 3.552, -7.871], [-1.538, 0.889, -7.869], [0.0, 3.551, -7.869], [-3.075, 3.553, -7.87], [-6.151, 3.553, -7.867], [1.539, 6.216, -7.868], [-1.538, 6.216, -7.868], [1.538, 4.439, -7.252], [4.614, 4.44, -7.252], [-3.076, 1.778, -7.251], [-4.613, 4.441, -7.252], [-0.0, 1.776, -7.251], [0.001, 7.104, -7.251], [-1.537, 4.44, -7.251], [-0.0, 1.776, -5.351], [1.538, 4.44, -5.352], [-4.613, 4.44, -5.351], [4.613, 4.44, -5.352], [-3.075, 1.776, -5.351], [-1.538, 4.44, -5.351], [-0.0, 7.104, -5.351], [-6.151, 3.552, -4.726], [3.075, 3.552, -4.726], [-3.076, 3.552, -4.726], [-1.539, 6.216, -4.726], [-1.538, 0.888, -4.726], [0.0, 3.552, -4.726], [1.538, 6.216, -4.726], [-6.152, 3.552, -2.832], [3.076, 3.552, -2.832], [-3.076, 3.552, -2.832], [-1.538, 6.215, -2.832], [-1.538, 0.888, -2.832], [0.0, 3.552, -2.832], [1.538, 6.215, -2.832], [-4.614, 2.664, -2.209], [-3.076, 5.327, -2.209], [-1.538, 2.664, -2.209], [0.0, 5.327, -2.209], [0.0, 0.0, -2.209], [1.538, 2.664, -2.209], [3.076, 5.327, -2.209], [-4.614, 2.664, -0.315], [-3.076, 5.327, -0.315], [-1.538, 2.664, -0.315], [0.0, 5.327, -0.315], [0.0, 0.0, -0.315], [1.538, 2.664, -0.315], [3.076, 5.327, -0.315], [-6.152, 3.552, 0.315], [3.076, 3.552, 0.315], [-3.076, 3.552, 0.315], [-1.538, 6.215, 0.315], [-1.538, 0.888, 0.315], [0.0, 3.552, 0.315], [1.538, 6.215, 0.315], [-6.152, 3.552, 2.203], [3.076, 3.552, 2.203], [-3.076, 3.552, 2.203], [-1.538, 6.215, 2.203], [-1.538, 0.888, 2.203], [0.0, 3.552, 2.203], [1.538, 6.215, 2.203], [0.0, 1.776, 2.826], [1.538, 4.44, 2.826], [-4.614, 4.44, 2.826], [4.614, 4.44, 2.826], [-3.076, 1.776, 2.826], [-1.538, 4.44, 2.826], [0.0, 7.103, 2.826], [-0.002, 1.775, 4.723], [1.538, 4.44, 4.722], [-4.614, 4.44, 4.721], [4.613, 4.441, 4.723], [-3.076, 1.775, 4.723], [-1.539, 4.439, 4.722], [-0.002, 7.104, 4.722], [-6.152, 3.553, 5.346], [3.076, 3.55, 5.346], [-3.078, 3.551, 5.347], [-1.539, 6.213, 5.347], [-1.539, 0.888, 5.348], [0.0, 3.552, 5.347], [1.535, 6.216, 5.347], [-3.075, 3.551, 7.238], [3.073, 3.554, 7.237], [-6.156, 3.548, 7.237], [-0.007, 3.551, 7.239], [1.538, 6.211, 7.238], [-1.538, 6.219, 7.238], [-1.54, 0.886, 7.245], [-1.542, 2.668, 7.852], [-1.535, 7.987, 7.851], [3.068, 5.323, 7.848], [-3.077, 5.328, 7.859], [1.535, 2.664, 7.856], [-4.616, 2.662, 7.858], [-0.003, 5.327, 7.861], [-3.072, 5.325, 9.753], [1.536, 2.667, 9.749], [-4.62, 2.66, 9.752], [-1.544, 2.612, 9.765], [3.118, 5.35, 9.758], [-0.041, 0.026, 9.763], [0.0, 5.325, 9.757], [-1.54, 0.886, 10.341], [-6.161, 3.557, 10.347], [3.08, 3.558, 10.349], [-3.079, 3.546, 10.354], [-1.532, 6.223, 10.356], [-0.011, 3.546, 10.351], [1.546, 6.206, 10.35], [3.178, 3.661, 12.523], [-6.292, 3.598, 12.529], [-3.079, 3.437, 12.536], [-1.545, 6.344, 12.539], [-0.1, 3.443, 12.528], [1.679, 6.174, 12.533], [-1.668, 0.853, 15.785], [-5.51, 2.199, 15.914], [1.44, 3.527, 15.921], [-2.414, 4.858, 15.896], [-0.112, 5.301, 17.529], [3.77, 4.005, 17.506], [-3.162, 2.608, 17.484], [0.588, 1.304, 17.49], [2.404, 5.783, 20.729], [-1.406, 7.147, 20.738], [-0.641, 3.143, 20.757], [-4.488, 4.446, 20.723], [-2.191, 4.928, 22.355], [1.682, 3.557, 22.368], [-5.252, 2.243, 22.376], [-1.439, 0.914, 22.349]]}}, {"contact_face": "(10-11)", "contact_strains_percent": [6.3, -1.7], "area_angstrom2": 73.7, "formula": "C81Sb31Si81", "electron_barrier_eV": 1.96, "hole_barrier_eV": 1.17, "interface_energy_J_per_m2": 1.64, "rough_electron_barrier_at_the_opposite_face_eV": 1.3, "k_mesh": [4, 4, 1], "largest_force_eV_per_angstrom": 0.106, "relaxation_settled": true, "thickest_mixed_layer_angstrom": 0.0, "contact_atoms": 31, "contact_atoms_over_3.6_angstrom_from_the_semiconductors": 16, "structure_from_the_learned_potential": {"lattice_angstrom": [[9.227, 0.0, 0.0], [4.614, 7.991, 0.0], [6.116, 4.211, 37.188]], "species": ["Sb", "Sb", "Sb", "Sb", "Sb", "Sb", "Sb", "Si", "Si", "Si", "Si", "Si", "Si", "Si", "Si", "Si", "C", "C", "C", "C", "C", "C", "C", "C", "C", "Si", "Si", "Si", "Si", "Si", "Si", "Si", "Si", "Si", "C", "C", "C", "C", "C", "C", "C", "C", "C", "Si", "Si", "Si", "Si", "Si", "Si", "Si", "Si", "Si", "C", "C", "C", "C", "C", "C", "C", "C", "C", "Si", "Si", "Si", "Si", "Si", "Si", "Si", "Si", "Si", "C", "C", "C", "C", "C", "C", "C", "C", "C", "Si", "Si", "Si", "Si", "Si", "Si", "Si", "Si", "Si", "C", "C", "C", "C", "C", "C", "C", "C", "C", "Si", "Si", "Si", "Si", "Si", "Si", "Si", "Si", "Si", "C", "C", "C", "C", "C", "C", "C", "C", "C", "Si", "Si", "Si", "Si", "Si", "Si", "Si", "Si", "Si", "C", "C", "C", "C", "C", "C", "C", "C", "C", "Si", "Si", "Si", "Si", "Si", "Si", "Si", "Si", "Si", "C", "C", "C", "C", "C", "C", "C", "C", "C", "Si", "Si", "Si", "Si", "Si", "Si", "Si", "Si", "Si", "C", "C", "C", "C", "C", "C", "C", "C", "C", "Sb", "Sb", "Sb", "Sb", "Sb", "Sb", "Sb", "Sb", "Sb", "Sb", "Sb", "Sb", "Sb", "Sb", "Sb", "Sb", "Sb", "Sb", "Sb", "Sb", "Sb", "Sb", "Sb", "Sb"], "cartesian_positions_angstrom": [[10.713, 2.571, -13.046], [7.748, 2.576, -13.047], [4.62, 7.847, -13.059], [4.612, 2.924, -13.049], [6.441, 5.345, -12.988], [12.027, 5.339, -12.989], [9.214, 7.054, -12.56], [4.616, 7.964, -10.443], [1.541, 2.663, -10.437], [7.69, 2.663, -10.438], [4.615, 2.684, -10.396], [7.747, 7.961, -10.387], [10.712, 7.962, -10.387], [6.18, 5.331, -10.372], [12.279, 5.33, -10.373], [9.228, 5.415, -10.369], [9.229, 3.58, -9.834], [1.549, 0.873, -9.828], [7.682, 0.872, -9.83], [4.615, 6.201, -9.785], [6.164, 3.55, -9.777], [3.066, 3.55, -9.776], [4.615, 0.919, -9.73], [10.776, 6.221, -9.69], [7.682, 6.221, -9.688], [1.544, 0.883, -7.902], [7.685, 0.883, -7.903], [9.228, 3.566, -7.902], [4.614, 6.215, -7.877], [6.158, 3.55, -7.875], [3.07, 3.55, -7.874], [4.614, 0.899, -7.849], [10.769, 6.221, -7.827], [7.687, 6.221, -7.826], [9.228, 1.78, -7.298], [4.614, 4.437, -7.262], [3.068, 1.778, -7.255], [6.16, 1.778, -7.255], [12.313, 7.11, -7.25], [6.142, 7.109, -7.249], [7.692, 4.436, -7.249], [10.763, 4.437, -7.249], [9.228, 7.113, -7.23], [6.157, 1.778, -5.353], [7.69, 4.437, -5.35], [9.228, 7.109, -5.339], [9.228, 1.779, -5.372], [10.764, 4.437, -5.35], [12.308, 7.107, -5.351], [3.071, 1.777, -5.353], [4.614, 4.441, -5.356], [6.148, 7.108, -5.351], [7.694, 0.89, -4.727], [9.227, 3.55, -4.725], [10.767, 6.216, -4.723], [1.534, 0.891, -4.727], [3.077, 3.552, -4.725], [4.614, 6.215, -4.723], [4.614, 0.894, -4.722], [6.15, 3.552, -4.725], [7.688, 6.216, -4.723], [7.69, 0.888, -2.832], [9.227, 3.552, -2.832], [10.765, 6.215, -2.832], [1.538, 0.888, -2.832], [3.076, 3.552, -2.832], [4.614, 6.215, -2.832], [4.614, 0.888, -2.832], [6.152, 3.552, -2.832], [7.69, 6.215, -2.832], [0.0, 0.0, -2.209], [1.538, 2.664, -2.209], [3.076, 5.327, -2.209], [3.076, 0.0, -2.209], [4.614, 2.664, -2.209], [6.152, 5.327, -2.209], [6.152, 0.0, -2.209], [7.69, 2.664, -2.209], [9.227, 5.327, -2.209], [0.0, 0.0, -0.315], [1.538, 2.664, -0.315], [3.076, 5.327, -0.315], [3.076, 0.0, -0.315], [4.614, 2.664, -0.315], [6.152, 5.327, -0.315], [6.152, 0.0, -0.315], [7.69, 2.664, -0.315], [9.227, 5.327, -0.315], [7.69, 0.888, 0.315], [9.227, 3.552, 0.315], [10.765, 6.215, 0.315], [1.538, 0.888, 0.315], [3.076, 3.552, 0.315], [4.614, 6.215, 0.315], [4.614, 0.888, 0.315], [6.152, 3.552, 0.315], [7.69, 6.215, 0.315], [7.69, 0.888, 2.203], [9.227, 3.552, 2.203], [10.765, 6.215, 2.203], [1.538, 0.888, 2.203], [3.076, 3.552, 2.203], [4.614, 6.215, 2.203], [4.614, 0.888, 2.203], [6.152, 3.552, 2.203], [7.69, 6.215, 2.203], [6.152, 1.776, 2.826], [7.69, 4.44, 2.826], [9.227, 7.103, 2.826], [9.227, 1.776, 2.826], [10.765, 4.44, 2.826], [12.303, 7.103, 2.826], [3.076, 1.776, 2.826], [4.614, 4.44, 2.826], [6.152, 7.103, 2.826], [6.151, 1.775, 4.723], [7.69, 4.439, 4.723], [9.227, 7.103, 4.724], [9.229, 1.774, 4.726], [10.765, 4.438, 4.724], [12.304, 7.103, 4.724], [3.074, 1.774, 4.726], [4.614, 4.439, 4.723], [6.151, 7.105, 4.726], [7.687, 0.888, 5.354], [9.225, 3.551, 5.354], [10.765, 6.214, 5.355], [1.538, 0.887, 5.357], [3.077, 3.552, 5.354], [4.613, 6.212, 5.353], [4.615, 0.887, 5.354], [6.152, 3.55, 5.354], [7.689, 6.213, 5.353], [6.151, 3.548, 7.243], [3.069, 3.547, 7.246], [9.233, 3.548, 7.246], [7.693, 0.881, 7.246], [4.61, 0.881, 7.245], [7.691, 6.218, 7.245], [4.611, 6.218, 7.245], [10.765, 6.212, 7.246], [1.537, 0.885, 7.261], [10.765, 2.669, 7.863], [7.697, 7.984, 7.862], [13.833, 7.983, 7.862], [4.614, 2.661, 7.869], [7.689, 2.661, 7.869], [3.075, 5.324, 7.871], [6.151, 5.323, 7.867], [9.227, 5.324, 7.872], [6.151, -0.004, 7.871], [4.611, 2.658, 9.767], [7.692, 2.658, 9.768], [1.538, 2.607, 9.787], [6.151, 5.328, 9.766], [3.077, 5.323, 9.77], [9.225, 5.323, 9.771], [6.151, -0.001, 9.77], [0.047, 0.023, 9.786], [3.028, 0.024, 9.786], [1.537, 0.884, 10.334], [9.229, 3.545, 10.364], [3.073, 3.545, 10.362], [4.609, 0.883, 10.362], [7.693, 0.882, 10.363], [4.614, 6.215, 10.362], [6.151, 3.548, 10.38], [7.688, 6.215, 10.363], [10.764, 6.212, 10.384], [3.044, 3.489, 12.57], [9.263, 3.486, 12.571], [4.549, 0.884, 12.57], [7.762, 0.882, 12.57], [4.651, 6.27, 12.57], [7.655, 6.269, 12.572], [6.154, 3.545, 12.61], [10.764, 6.212, 12.61], [1.529, 0.888, 15.833], [3.823, 4.886, 15.958], [6.137, 0.877, 15.956], [8.456, 4.887, 15.958], [10.755, 6.216, 17.343], [8.486, 2.2, 17.297], [6.142, 6.252, 17.306], [3.797, 2.2, 17.296], [13.079, 7.548, 19.492], [10.751, 3.527, 19.476], [8.424, 7.546, 19.494], [6.14, 3.573, 19.464], [8.449, 4.86, 20.882], [6.136, 0.918, 20.851], [3.829, 4.863, 20.879], [1.523, 0.893, 20.907]]}, "structure_relaxed_in_r2scan": {"lattice_angstrom": [[9.227, 0.0, 0.0], [4.614, 7.991, 0.0], [6.359, 4.424, 37.306]], "species": ["Sb", "Sb", "Sb", "Sb", "Sb", "Sb", "Sb", "Si", "Si", "Si", "Si", "Si", "Si", "Si", "Si", "Si", "C", "C", "C", "C", "C", "C", "C", "C", "C", "Si", "Si", "Si", "Si", "Si", "Si", "Si", "Si", "Si", "C", "C", "C", "C", "C", "C", "C", "C", "C", "Si", "Si", "Si", "Si", "Si", "Si", "Si", "Si", "Si", "C", "C", "C", "C", "C", "C", "C", "C", "C", "Si", "Si", "Si", "Si", "Si", "Si", "Si", "Si", "Si", "C", "C", "C", "C", "C", "C", "C", "C", "C", "Si", "Si", "Si", "Si", "Si", "Si", "Si", "Si", "Si", "C", "C", "C", "C", "C", "C", "C", "C", "C", "Si", "Si", "Si", "Si", "Si", "Si", "Si", "Si", "Si", "C", "C", "C", "C", "C", "C", "C", "C", "C", "Si", "Si", "Si", "Si", "Si", "Si", "Si", "Si", "Si", "C", "C", "C", "C", "C", "C", "C", "C", "C", "Si", "Si", "Si", "Si", "Si", "Si", "Si", "Si", "Si", "C", "C", "C", "C", "C", "C", "C", "C", "C", "Si", "Si", "Si", "Si", "Si", "Si", "Si", "Si", "Si", "C", "C", "C", "C", "C", "C", "C", "C", "C", "Sb", "Sb", "Sb", "Sb", "Sb", "Sb", "Sb", "Sb", "Sb", "Sb", "Sb", "Sb", "Sb", "Sb", "Sb", "Sb", "Sb", "Sb", "Sb", "Sb", "Sb", "Sb", "Sb", "Sb"], "cartesian_positions_angstrom": [[10.695, 2.537, -13.043], [7.791, 2.555, -13.042], [4.578, 7.784, -13.053], [4.599, 3.029, -13.039], [6.47, 5.306, -13.002], [11.954, 5.28, -12.977], [9.23, 7.088, -12.53], [4.612, 7.958, -10.439], [1.54, 2.656, -10.428], [7.693, 2.657, -10.422], [4.614, 2.689, -10.384], [7.758, 7.965, -10.39], [10.702, 7.961, -10.387], [6.188, 5.328, -10.372], [12.269, 5.325, -10.369], [9.232, 5.417, -10.382], [9.231, 3.58, -9.833], [1.549, 0.866, -9.83], [7.679, 0.868, -9.826], [4.615, 6.194, -9.79], [6.168, 3.55, -9.771], [3.063, 3.548, -9.767], [4.617, 0.927, -9.72], [10.776, 6.219, -9.684], [7.682, 6.22, -9.689], [1.545, 0.878, -7.904], [7.684, 0.878, -7.901], [9.23, 3.568, -7.9], [4.615, 6.21, -7.879], [6.162, 3.549, -7.871], [3.069, 3.548, -7.871], [4.616, 0.904, -7.847], [10.771, 6.218, -7.829], [7.687, 6.218, -7.831], [9.229, 1.779, -7.298], [4.615, 4.434, -7.258], [3.067, 1.776, -7.248], [6.164, 1.778, -7.247], [12.315, 7.107, -7.244], [6.144, 7.106, -7.246], [7.695, 4.436, -7.242], [10.764, 4.436, -7.241], [9.229, 7.114, -7.23], [6.158, 1.776, -5.351], [7.693, 4.437, -5.348], [9.228, 7.108, -5.342], [9.228, 1.777, -5.372], [10.764, 4.437, -5.348], [12.31, 7.107, -5.35], [3.072, 1.776, -5.351], [4.615, 4.438, -5.354], [6.147, 7.106, -5.35], [7.694, 0.89, -4.726], [9.228, 3.547, -4.725], [10.768, 6.216, -4.723], [1.534, 0.89, -4.727], [3.076, 3.551, -4.724], [4.614, 6.213, -4.723], [4.614, 0.892, -4.722], [6.153, 3.552, -4.724], [7.688, 6.217, -4.723], [7.69, 0.888, -2.832], [9.227, 3.552, -2.832], [10.765, 6.215, -2.832], [1.538, 0.888, -2.832], [3.076, 3.552, -2.832], [4.614, 6.215, -2.832], [4.614, 0.888, -2.832], [6.152, 3.552, -2.832], [7.69, 6.215, -2.832], [0.0, 0.0, -2.209], [1.538, 2.664, -2.209], [3.076, 5.327, -2.209], [3.076, 0.0, -2.209], [4.614, 2.664, -2.209], [6.152, 5.327, -2.209], [6.152, 0.0, -2.209], [7.69, 2.664, -2.209], [9.227, 5.327, -2.209], [0.0, 0.0, -0.315], [1.538, 2.664, -0.315], [3.076, 5.327, -0.315], [3.076, 0.0, -0.315], [4.614, 2.664, -0.315], [6.152, 5.327, -0.315], [6.152, 0.0, -0.315], [7.69, 2.664, -0.315], [9.227, 5.327, -0.315], [7.69, 0.888, 0.315], [9.227, 3.552, 0.315], [10.765, 6.215, 0.315], [1.538, 0.888, 0.315], [3.076, 3.552, 0.315], [4.614, 6.215, 0.315], [4.614, 0.888, 0.315], [6.152, 3.552, 0.315], [7.69, 6.215, 0.315], [7.69, 0.888, 2.203], [9.227, 3.552, 2.203], [10.765, 6.215, 2.203], [1.538, 0.888, 2.203], [3.076, 3.552, 2.203], [4.614, 6.215, 2.203], [4.614, 0.888, 2.203], [6.152, 3.552, 2.203], [7.69, 6.215, 2.203], [6.152, 1.776, 2.826], [7.69, 4.44, 2.826], [9.227, 7.103, 2.826], [9.227, 1.776, 2.826], [10.765, 4.44, 2.826], [12.303, 7.103, 2.826], [3.076, 1.776, 2.826], [4.614, 4.44, 2.826], [6.152, 7.103, 2.826], [6.151, 1.775, 4.722], [7.688, 4.438, 4.722], [9.226, 7.103, 4.724], [9.228, 1.775, 4.724], [10.765, 4.439, 4.724], [12.304, 7.104, 4.723], [3.073, 1.774, 4.725], [4.612, 4.439, 4.722], [6.151, 7.105, 4.724], [7.687, 0.888, 5.351], [9.224, 3.552, 5.35], [10.766, 6.216, 5.353], [1.536, 0.887, 5.354], [3.076, 3.552, 5.351], [4.614, 6.213, 5.351], [4.614, 0.888, 5.351], [6.149, 3.55, 5.349], [7.688, 6.212, 5.35], [6.147, 3.549, 7.238], [3.067, 3.55, 7.244], [9.23, 3.552, 7.241], [7.69, 0.884, 7.242], [4.608, 0.881, 7.244], [7.691, 6.217, 7.241], [4.61, 6.218, 7.242], [10.768, 6.217, 7.244], [1.534, 0.886, 7.253], [10.76, 2.67, 7.856], [7.692, 7.983, 7.856], [13.831, 7.985, 7.855], [4.609, 2.661, 7.865], [7.684, 2.666, 7.862], [3.074, 5.326, 7.872], [6.15, 5.322, 7.862], [9.232, 5.33, 7.863], [6.15, -0.0, 7.871], [4.602, 2.657, 9.761], [7.687, 2.666, 9.757], [1.533, 2.609, 9.771], [6.152, 5.325, 9.757], [3.081, 5.328, 9.771], [9.235, 5.332, 9.756], [6.155, 0.005, 9.771], [0.049, 0.028, 9.769], [3.026, 0.024, 9.771], [1.538, 0.888, 10.349], [9.227, 3.555, 10.35], [3.063, 3.546, 10.361], [4.602, 0.88, 10.362], [7.701, 0.893, 10.36], [4.623, 6.224, 10.36], [6.14, 3.545, 10.383], [7.692, 6.214, 10.35], [10.773, 6.22, 10.392], [2.973, 3.45, 12.545], [9.219, 3.561, 12.528], [4.477, 0.849, 12.546], [7.83, 0.929, 12.543], [4.72, 6.318, 12.543], [7.694, 6.203, 12.529], [6.08, 3.512, 12.598], [10.835, 6.254, 12.605], [1.498, 0.872, 15.85], [3.793, 4.864, 15.922], [6.11, 0.856, 15.924], [8.421, 4.863, 15.94], [10.731, 6.199, 17.35], [8.458, 2.184, 17.313], [6.107, 6.227, 17.322], [3.79, 2.191, 17.321], [13.12, 7.552, 19.573], [10.782, 3.544, 19.551], [8.46, 7.555, 19.577], [6.168, 3.606, 19.544], [8.495, 4.885, 20.995], [6.175, 0.932, 20.937], [3.86, 4.883, 20.983], [1.563, 0.918, 21.009]]}}, {"contact_face": "(0001)", "contact_strains_percent": [6.3, 6.3], "area_angstrom2": 73.7, "formula": "C81Sb33Si81", "electron_barrier_eV": 1.97, "hole_barrier_eV": 1.17, "interface_energy_J_per_m2": 1.49, "rough_electron_barrier_at_the_opposite_face_eV": 0.78, "k_mesh": [4, 4, 1], "largest_force_eV_per_angstrom": 0.056, "relaxation_settled": true, "thickest_mixed_layer_angstrom": 0.0, "contact_atoms": 33, "contact_atoms_over_3.6_angstrom_from_the_semiconductors": 16, "structure_from_the_learned_potential": {"lattice_angstrom": [[9.227, 0.0, 0.0], [4.614, 7.991, 0.0], [2.289, -3.184, 37.513]], "species": ["Sb", "Sb", "Sb", "Sb", "Sb", "Sb", "Sb", "Sb", "Sb", "Si", "Si", "Si", "Si", "Si", "Si", "Si", "Si", "Si", "C", "C", "C", "C", "C", "C", "C", "C", "C", "Si", "Si", "Si", "Si", "Si", "Si", "Si", "Si", "Si", "C", "C", "C", "C", "C", "C", "C", "C", "C", "Si", "Si", "Si", "Si", "Si", "Si", "Si", "Si", "Si", "C", "C", "C", "C", "C", "C", "C", "C", "C", "Si", "Si", "Si", "Si", "Si", "Si", "Si", "Si", "Si", "C", "C", "C", "C", "C", "C", "C", "C", "C", "Si", "Si", "Si", "Si", "Si", "Si", "Si", "Si", "Si", "C", "C", "C", "C", "C", "C", "C", "C", "C", "Si", "Si", "Si", "Si", "Si", "Si", "Si", "Si", "Si", "C", "C", "C", "C", "C", "C", "C", "C", "C", "Si", "Si", "Si", "Si", "Si", "Si", "Si", "Si", "Si", "C", "C", "C", "C", "C", "C", "C", "C", "C", "Si", "Si", "Si", "Si", "Si", "Si", "Si", "Si", "Si", "C", "C", "C", "C", "C", "C", "C", "C", "C", "Si", "Si", "Si", "Si", "Si", "Si", "Si", "Si", "Si", "C", "C", "C", "C", "C", "C", "C", "C", "C", "Sb", "Sb", "Sb", "Sb", "Sb", "Sb", "Sb", "Sb", "Sb", "Sb", "Sb", "Sb", "Sb", "Sb", "Sb", "Sb", "Sb", "Sb", "Sb", "Sb", "Sb", "Sb", "Sb", "Sb"], "cartesian_positions_angstrom": [[7.696, 2.668, -13.04], [3.082, 5.331, -13.034], [1.545, 2.665, -13.015], [4.62, 7.995, -13.012], [6.157, 5.33, -13.009], [9.234, 5.329, -13.01], [4.62, 2.667, -13.017], [10.773, 7.995, -13.015], [7.697, 7.993, -12.963], [7.692, 2.667, -10.399], [3.077, 5.331, -10.396], [1.541, 2.665, -10.387], [6.155, 5.333, -10.384], [9.228, 5.333, -10.385], [4.618, 7.995, -10.385], [4.615, 2.664, -10.388], [10.764, 7.995, -10.387], [7.692, 7.994, -10.356], [9.228, 3.554, -9.775], [7.69, 0.892, -9.776], [6.154, 3.553, -9.775], [4.614, 6.218, -9.773], [3.078, 3.555, -9.774], [10.768, 6.218, -9.772], [1.538, 0.892, -9.76], [7.691, 6.216, -9.758], [4.618, 0.892, -9.759], [9.227, 3.554, -7.869], [7.69, 0.892, -7.869], [6.153, 3.554, -7.869], [3.076, 3.555, -7.869], [10.767, 6.218, -7.868], [4.614, 6.218, -7.868], [1.537, 0.892, -7.86], [7.69, 6.217, -7.859], [4.616, 0.892, -7.86], [10.765, 4.442, -7.258], [4.614, 4.442, -7.258], [12.304, 7.107, -7.258], [9.226, 1.779, -7.255], [7.69, 4.44, -7.255], [6.154, 1.78, -7.254], [6.151, 7.106, -7.254], [3.076, 1.78, -7.254], [9.229, 7.106, -7.253], [6.153, 1.778, -5.35], [7.69, 4.44, -5.35], [9.228, 7.105, -5.349], [9.227, 1.778, -5.35], [10.766, 4.441, -5.352], [12.304, 7.105, -5.352], [3.076, 1.778, -5.349], [4.614, 4.442, -5.352], [6.152, 7.105, -5.349], [7.69, 0.889, -4.726], [9.228, 3.553, -4.726], [10.766, 6.216, -4.726], [1.538, 0.89, -4.726], [3.076, 3.554, -4.726], [4.614, 6.217, -4.726], [4.614, 0.89, -4.726], [6.151, 3.553, -4.726], [7.69, 6.216, -4.726], [7.69, 0.888, -2.832], [9.227, 3.552, -2.832], [10.765, 6.215, -2.832], [1.538, 0.888, -2.832], [3.076, 3.552, -2.832], [4.614, 6.215, -2.832], [4.614, 0.888, -2.832], [6.152, 3.552, -2.832], [7.69, 6.215, -2.832], [0.0, 0.0, -2.209], [1.538, 2.664, -2.209], [3.076, 5.327, -2.209], [3.076, 0.0, -2.209], [4.614, 2.664, -2.209], [6.152, 5.327, -2.209], [6.152, 0.0, -2.209], [7.69, 2.664, -2.209], [9.227, 5.327, -2.209], [0.0, 0.0, -0.315], [1.538, 2.664, -0.315], [3.076, 5.327, -0.315], [3.076, 0.0, -0.315], [4.614, 2.664, -0.315], [6.152, 5.327, -0.315], [6.152, 0.0, -0.315], [7.69, 2.664, -0.315], [9.227, 5.327, -0.315], [7.69, 0.888, 0.315], [9.227, 3.552, 0.315], [10.765, 6.215, 0.315], [1.538, 0.888, 0.315], [3.076, 3.552, 0.315], [4.614, 6.215, 0.315], [4.614, 0.888, 0.315], [6.152, 3.552, 0.315], [7.69, 6.215, 0.315], [7.69, 0.888, 2.203], [9.227, 3.552, 2.203], [10.765, 6.215, 2.203], [1.538, 0.888, 2.203], [3.076, 3.552, 2.203], [4.614, 6.215, 2.203], [4.614, 0.888, 2.203], [6.152, 3.552, 2.203], [7.69, 6.215, 2.203], [6.152, 1.776, 2.826], [7.69, 4.44, 2.826], [9.227, 7.103, 2.826], [9.227, 1.776, 2.826], [10.765, 4.44, 2.826], [12.303, 7.103, 2.826], [3.076, 1.776, 2.826], [4.614, 4.44, 2.826], [6.152, 7.103, 2.826], [6.153, 1.774, 4.726], [7.69, 4.439, 4.724], [9.228, 7.103, 4.724], [9.225, 1.773, 4.726], [10.764, 4.439, 4.723], [12.303, 7.106, 4.726], [3.076, 1.776, 4.723], [4.614, 4.439, 4.723], [6.15, 7.103, 4.724], [7.689, 0.888, 5.358], [9.228, 3.551, 5.353], [10.766, 6.213, 5.352], [1.54, 0.888, 5.352], [3.075, 3.551, 5.353], [4.613, 6.212, 5.352], [4.612, 0.887, 5.352], [6.151, 3.552, 5.353], [7.689, 6.215, 5.355], [3.075, 3.548, 7.241], [9.222, 3.548, 7.244], [4.616, 6.217, 7.244], [6.156, 3.548, 7.244], [1.534, 0.88, 7.244], [10.762, 6.217, 7.244], [4.617, 0.88, 7.244], [7.689, 6.212, 7.245], [7.689, 0.885, 7.26], [7.689, 2.67, 7.861], [4.621, 7.983, 7.861], [10.757, 7.983, 7.861], [1.538, 2.66, 7.867], [3.075, 5.323, 7.866], [4.612, 2.66, 7.867], [9.226, 5.324, 7.871], [6.152, 5.324, 7.871], [7.689, 7.987, 7.87], [10.762, 2.658, 9.764], [3.075, 5.327, 9.764], [4.617, 2.658, 9.765], [3.075, -0.001, 9.769], [6.149, 5.323, 9.77], [9.229, 5.323, 9.77], [7.689, 2.606, 9.784], [9.18, 0.024, 9.784], [6.198, 0.023, 9.784], [7.689, 0.884, 10.332], [4.612, 6.215, 10.36], [9.223, 3.545, 10.361], [1.533, 0.883, 10.361], [10.765, 6.215, 10.36], [6.154, 3.545, 10.362], [4.617, 0.882, 10.362], [3.075, 3.547, 10.377], [7.688, 6.211, 10.382], [9.195, 3.486, 12.568], [6.187, 3.484, 12.568], [4.579, 6.27, 12.568], [10.803, 6.27, 12.567], [1.471, 0.882, 12.568], [4.686, 0.88, 12.568], [3.077, 3.545, 12.603], [7.689, 6.209, 12.613], [3.071, 0.899, 15.952], [5.368, 4.875, 15.956], [7.68, 0.889, 15.829], [9.998, 4.878, 15.954], [7.682, 3.514, 17.294], [10.023, 7.569, 17.294], [3.07, 3.552, 17.341], [5.344, 7.57, 17.295], [9.977, 2.198, 19.474], [12.304, 6.225, 19.471], [5.382, 2.207, 19.488], [7.67, 6.208, 19.45], [5.382, 4.89, 20.876], [3.058, 0.86, 20.868], [9.974, 4.888, 20.827], [7.684, 0.877, 20.896]]}, "structure_relaxed_in_r2scan": {"lattice_angstrom": [[9.227, 0.0, 0.0], [4.614, 7.991, 0.0], [2.349, -3.206, 37.782]], "species": ["Sb", "Sb", "Sb", "Sb", "Sb", "Sb", "Sb", "Sb", "Sb", "Si", "Si", "Si", "Si", "Si", "Si", "Si", "Si", "Si", "C", "C", "C", "C", "C", "C", "C", "C", "C", "Si", "Si", "Si", "Si", "Si", "Si", "Si", "Si", "Si", "C", "C", "C", "C", "C", "C", "C", "C", "C", "Si", "Si", "Si", "Si", "Si", "Si", "Si", "Si", "Si", "C", "C", "C", "C", "C", "C", "C", "C", "C", "Si", "Si", "Si", "Si", "Si", "Si", "Si", "Si", "Si", "C", "C", "C", "C", "C", "C", "C", "C", "C", "Si", "Si", "Si", "Si", "Si", "Si", "Si", "Si", "Si", "C", "C", "C", "C", "C", "C", "C", "C", "C", "Si", "Si", "Si", "Si", "Si", "Si", "Si", "Si", "Si", "C", "C", "C", "C", "C", "C", "C", "C", "C", "Si", "Si", "Si", "Si", "Si", "Si", "Si", "Si", "Si", "C", "C", "C", "C", "C", "C", "C", "C", "C", "Si", "Si", "Si", "Si", "Si", "Si", "Si", "Si", "Si", "C", "C", "C", "C", "C", "C", "C", "C", "C", "Si", "Si", "Si", "Si", "Si", "Si", "Si", "Si", "Si", "C", "C", "C", "C", "C", "C", "C", "C", "C", "Sb", "Sb", "Sb", "Sb", "Sb", "Sb", "Sb", "Sb", "Sb", "Sb", "Sb", "Sb", "Sb", "Sb", "Sb", "Sb", "Sb", "Sb", "Sb", "Sb", "Sb", "Sb", "Sb", "Sb"], "cartesian_positions_angstrom": [[7.686, 2.662, -13.039], [3.071, 5.325, -13.029], [1.534, 2.661, -13.029], [4.607, 7.99, -13.027], [6.146, 5.323, -13.022], [9.222, 5.327, -13.026], [4.608, 2.657, -13.019], [10.757, 7.99, -13.024], [7.68, 7.986, -13.008], [7.689, 2.663, -10.395], [3.075, 5.326, -10.392], [1.538, 2.661, -10.391], [6.152, 5.328, -10.387], [9.226, 5.328, -10.39], [4.615, 7.99, -10.39], [4.612, 2.66, -10.386], [10.762, 7.99, -10.389], [7.689, 7.99, -10.381], [9.226, 3.55, -9.773], [7.688, 0.887, -9.773], [6.152, 3.549, -9.771], [4.612, 6.214, -9.77], [3.074, 3.551, -9.77], [10.765, 6.214, -9.77], [1.536, 0.888, -9.765], [7.689, 6.213, -9.763], [4.614, 0.887, -9.763], [9.227, 3.55, -7.872], [7.69, 0.888, -7.872], [6.153, 3.551, -7.871], [3.075, 3.551, -7.87], [10.765, 6.215, -7.871], [4.615, 6.215, -7.871], [1.537, 0.888, -7.869], [7.689, 6.214, -7.868], [4.614, 0.887, -7.867], [10.765, 4.439, -7.254], [4.614, 4.439, -7.254], [12.304, 7.103, -7.255], [9.227, 1.776, -7.253], [7.691, 4.438, -7.252], [6.152, 1.776, -7.254], [6.152, 7.103, -7.251], [3.076, 1.776, -7.252], [9.228, 7.102, -7.251], [6.152, 1.776, -5.352], [7.69, 4.439, -5.351], [9.228, 7.103, -5.351], [9.227, 1.775, -5.352], [10.765, 4.439, -5.352], [12.304, 7.104, -5.353], [3.076, 1.776, -5.352], [4.614, 4.439, -5.353], [6.151, 7.104, -5.351], [7.689, 0.888, -4.726], [9.228, 3.55, -4.726], [10.767, 6.215, -4.727], [1.538, 0.888, -4.727], [3.076, 3.552, -4.727], [4.613, 6.214, -4.727], [4.614, 0.888, -4.727], [6.152, 3.551, -4.727], [7.689, 6.215, -4.727], [7.69, 0.888, -2.832], [9.227, 3.552, -2.832], [10.765, 6.215, -2.832], [1.538, 0.888, -2.832], [3.076, 3.552, -2.832], [4.614, 6.215, -2.832], [4.614, 0.888, -2.832], [6.152, 3.552, -2.832], [7.69, 6.215, -2.832], [0.0, 0.0, -2.209], [1.538, 2.664, -2.209], [3.076, 5.327, -2.209], [3.076, 0.0, -2.209], [4.614, 2.664, -2.209], [6.152, 5.327, -2.209], [6.152, 0.0, -2.209], [7.69, 2.664, -2.209], [9.227, 5.327, -2.209], [0.0, 0.0, -0.315], [1.538, 2.664, -0.315], [3.076, 5.327, -0.315], [3.076, 0.0, -0.315], [4.614, 2.664, -0.315], [6.152, 5.327, -0.315], [6.152, 0.0, -0.315], [7.69, 2.664, -0.315], [9.227, 5.327, -0.315], [7.69, 0.888, 0.315], [9.227, 3.552, 0.315], [10.765, 6.215, 0.315], [1.538, 0.888, 0.315], [3.076, 3.552, 0.315], [4.614, 6.215, 0.315], [4.614, 0.888, 0.315], [6.152, 3.552, 0.315], [7.69, 6.215, 0.315], [7.69, 0.888, 2.203], [9.227, 3.552, 2.203], [10.765, 6.215, 2.203], [1.538, 0.888, 2.203], [3.076, 3.552, 2.203], [4.614, 6.215, 2.203], [4.614, 0.888, 2.203], [6.152, 3.552, 2.203], [7.69, 6.215, 2.203], [6.152, 1.776, 2.826], [7.69, 4.44, 2.826], [9.227, 7.103, 2.826], [9.227, 1.776, 2.826], [10.765, 4.44, 2.826], [12.303, 7.103, 2.826], [3.076, 1.776, 2.826], [4.614, 4.44, 2.826], [6.152, 7.103, 2.826], [6.154, 1.777, 4.726], [7.69, 4.439, 4.726], [9.229, 7.106, 4.725], [9.226, 1.777, 4.727], [10.766, 4.44, 4.724], [12.304, 7.104, 4.726], [3.076, 1.776, 4.724], [4.613, 4.44, 4.723], [6.153, 7.104, 4.726], [7.69, 0.888, 5.351], [9.23, 3.554, 5.352], [10.766, 6.214, 5.351], [1.539, 0.889, 5.351], [3.076, 3.551, 5.349], [4.615, 6.214, 5.35], [4.613, 0.891, 5.351], [6.148, 3.554, 5.35], [7.692, 6.216, 5.353], [3.073, 3.552, 7.24], [9.222, 3.553, 7.247], [4.619, 6.22, 7.243], [6.157, 3.554, 7.243], [1.535, 0.883, 7.246], [10.764, 6.22, 7.245], [4.617, 0.886, 7.245], [7.696, 6.22, 7.247], [7.689, 0.89, 7.254], [7.687, 2.673, 7.855], [4.619, 7.986, 7.854], [10.759, 7.988, 7.853], [1.536, 2.663, 7.866], [3.078, 5.325, 7.861], [4.61, 2.668, 7.861], [9.229, 5.329, 7.874], [6.16, 5.333, 7.863], [7.692, 7.994, 7.875], [10.757, 2.66, 9.764], [3.08, 5.328, 9.759], [4.615, 2.669, 9.758], [3.083, 0.009, 9.777], [6.165, 5.337, 9.759], [9.238, 5.331, 9.777], [7.689, 2.614, 9.772], [9.183, 0.026, 9.772], [6.206, 0.033, 9.767], [7.695, 0.892, 10.344], [4.621, 6.217, 10.35], [9.218, 3.548, 10.364], [1.529, 0.883, 10.364], [10.78, 6.229, 10.36], [6.155, 3.56, 10.35], [4.632, 0.896, 10.36], [3.068, 3.548, 10.383], [7.703, 6.224, 10.398], [9.122, 3.441, 12.551], [6.151, 3.569, 12.53], [4.626, 6.208, 12.53], [10.892, 6.345, 12.544], [1.388, 0.854, 12.551], [4.788, 0.935, 12.545], [2.999, 3.508, 12.598], [7.777, 6.267, 12.618], [3.092, 0.906, 15.912], [5.398, 4.894, 15.938], [7.701, 0.901, 15.848], [10.016, 4.896, 15.913], [7.705, 3.528, 17.304], [10.02, 7.566, 17.3], [3.081, 3.559, 17.324], [5.369, 7.581, 17.309], [9.922, 2.177, 19.547], [12.225, 6.179, 19.542], [5.312, 2.18, 19.556], [7.614, 6.18, 19.535], [5.307, 4.853, 20.95], [2.987, 0.828, 20.955], [9.901, 4.846, 20.955], [7.619, 0.843, 20.954]]}}], "run_times": ["structure search with the learned potential PET-MAD, 3 runs (155 to 195 atoms): 848 to 881 s each on 16 vCPUs (AMD EPYC).", "r²SCAN relaxation in our DFT code, 3 runs (155 to 195 atoms): 129 to 305 s each on 16 vCPUs (AMD EPYC, Intel Xeon).", "r²SCAN single point in our DFT code (155 atoms): 364 s on 16 vCPUs (AMD EPYC).", "r²SCAN single point in our DFT code, 2 runs (193 to 195 atoms): 202 to 234 s each on 16 vCPUs (AMD EPYC)."]}